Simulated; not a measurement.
{"formula": "Li3Bi2NpSe6", "space_group": "C2/m", "property": "orbital make-up of the electronic states", "method": {"name": "r²SCAN, with Löwdin's projections of the states", "program": "our DFT code", "known_error": "In our tests on 61 crystals, our DFT code and VASP agreed within 0.05 eV on a centre and 1 point on a share nine times in ten, but another choice of orbitals often changes a share by 10 to 60% of itself, and typically moves a centre by 0.1 eV, or by 0.3 for an early metal's d and 0.7 for a metal's p."}, "notes": ["Our DFT code projects the states on free atoms' orbitals, made orthogonal by Löwdin's method, and our own script averages over energy, so counts and shares are approximate.", "A shell's centre is the mean energy of the middle 80% of its filled states, over all its element's atoms, and its marks are the means around their 10% and 90% points. Its count includes its share of the bonds, so a formally empty shell has one too.", "Energies are from the valence-band top, and states are counted down to −12 eV, or −17 for Bi 6s, Bi 6p, Np 6d and Se 4p. A shell may have gaps between its marks, so its centre is a mean and needn't be a level. Weight in a distant band can pull a mark far out, and the centre too.", "In reality the 5f states of Np are much changed by spin–orbit coupling and by correlation, which are left out, so their figures are only a rough guide.", "The shares of the highest filled and the lowest empty state are means over any states that are degenerate with them. Those within 0.3 eV can differ, since a flatter band nearby can outweigh that state.", "The rest of the states lies in shells that aren't named, such as most elements' outer s, or in no orbital, as between the atoms. Most metals' empty p shells aren't projected on, so their neighbours' counts and shares take in part of that weight.", "The d shell of Np is wide enough to take in part of the neighbours' states, so its weight in the filled states can be too high.", "These states are calculated without spin–orbit coupling, which would split Bi 6p and Se 4p, and could mix or swap the make-up of the band edges.", "The remaining notes are on the crystal's structure and ground state.", "A partly filled 5f shell has several states in r²SCAN, and a calculation can end in one that is up to 0.1 eV per atom above the lowest, with another gap and another ranking of the magnetic orders.", "The ground state's moments on neptunium are the spins alone, without the orbital moments that spin–orbit coupling brings. The real moments on neptunium, and their order, may be quite different, or they may vanish.", "r²SCAN puts the filled 5f levels of neptunium too high and the empty ones too low, so the real gap may be much wider than r²SCAN's.", "The ground state's band edges weren't searched for again with spin–orbit coupling, so its gap with that may be too wide. The ground state's two gaps alone don't show whether spin–orbit coupling has inverted the bands.", "With spin–orbit coupling a gap in r²SCAN is usually too narrow, unless the bands are inverted, so it needn't be nearer the real one than the gap without.", "r²SCAN can choose the wrong magnetic order, or give one to a crystal that really has none."], "caution": "The crystal's structure or ground state is in some doubt; see the notes after the results.", "values": {"filled_shells": {"Bi 6s": {"electrons_per_atom": 2.0, "centre_eV": -10.67, "lower_mark_eV": -13.9, "upper_mark_eV": -3.6}, "Bi 6p": {"electrons_per_atom": 2.2, "centre_eV": null, "lower_mark_eV": null, "upper_mark_eV": -2.7}, "Np 6d": {"electrons_per_atom": 1.9, "centre_eV": null, "lower_mark_eV": null, "upper_mark_eV": -1.6}, "Np 5f": {"electrons_per_atom": 4.2, "centre_eV": -0.34, "lower_mark_eV": -1.7, "upper_mark_eV": 0.0}, "Se 4p": {"electrons_per_atom": 4.8, "centre_eV": -2.67, "lower_mark_eV": -4.5, "upper_mark_eV": -1.4}}, "shares_within_0.3_eV_of_the_valence_band_top_percent": {"Np 5f": 86, "Se 4p": 11, "Bi 6p": 1, "the rest": 1}, "shares_within_0.3_eV_of_the_conduction_band_bottom_percent": {"Np 5f": 38, "Bi 6p": 33, "Se 4p": 15, "Np 6d": 1, "the rest": 13}, "shares_of_the_highest_filled_state_percent": {"Np 5f": 78, "Se 4p": 19, "Bi 6p": 2, "the rest": 1}, "shares_of_the_lowest_empty_state_percent": {"Bi 6p": 42, "Np 5f": 25, "Se 4p": 16, "Np 6d": 1, "the rest": 17}}, "structure": {"cell": {"a": 7.16, "b": 12.438, "c": 7.01, "beta": 109.56}, "sites": [["Li", "2a", 0, 0, 0], ["Li", "4g", 0, 0.3192, 0], ["Bi", "4h", 0, 0.1652, 0.5], ["Np", "2d", 0, 0.5, 0.5], ["Se", "4i", 0.2513, 0, 0.762], ["Se", "8j", 0.2477, 0.1666, 0.2391]], "relaxed_in": "r²SCAN", "starting_structure": "a calculated one from the Alexandria database"}, "ground_state": {"method": "r²SCAN", "program": "our DFT code", "energy_above_hull_meV_per_atom": 4, "magnetic_order": "antiferromagnetic", "kind_of_order_is_decided_in_this_method": false}, "notes_on_the_results": {"notes": ["Part of Bi 6p lies far down, among the s bands, which pull its lower mark down to −10.8 eV, and can pull its centre too, which comes out at −4.49 eV, so neither is given as a value.", "Part of Np 6d lies far down, among the s bands, which pull its lower mark down to −13.1 eV, and can pull its centre too, which comes out at −4.49 eV, so neither is given as a value.", "The remaining notes are on the crystal's structure and ground state.", "Its orders lie further apart than couplings of spins could put them, mostly by their fillings of the 5f orbitals, so the order is in doubt."]}, "run_times": {"this_property": ["Our DFT code, r²SCAN single point with density of states (24 atoms, 48 k-points, 360-point k-mesh for the density of states, spin-polarised): 20 min on 16 vCPUs (Intel Xeon)."]}}